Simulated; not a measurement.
{"formula": "FrFe2Br8", "space_group": "C2/m", "property": "electric field gradients and quadrupole couplings", "method": {"name": "r²SCAN+U+rVV10 (U = 2.5 eV on Fe)", "program": "dft", "known_error": "In our tests on 74 crystals, none a known magnet or with a U, 83 quadrupole couplings lay typically 10% from the measured ones, but small ones can be far off, and in four salts with nearly degenerate d orbitals Fe's Mössbauer splittings were mostly 1.6 to 3 times too large."}, "notes": ["The gradients are for atoms at rest. Vzz is the tensor's principal value of largest size. A coupling is the size of eQVzz/h, for the isotope's tabulated quadrupole moment Q (Stone, IAEA, INDC(NDS)-0833, 2021). A site's number counts its element's sites in the structure's order.", "We haven't compared a gradient at Fr with measurement, so the known error doesn't cover it.", "The gradients are those of the magnetic state, whose order, uneven filling of the orbitals or slight distortion can give a site a gradient or an asymmetry that the structure's symmetry forbids. Where it makes a site's atoms differ, the largest is given. An NQR line leaves out the hyperfine field of that order, which would split it.", "The values leave out spin–orbit coupling.", "The remaining notes are on the crystal's structure and ground state.", "Nearly all the compounds of Fr from which the hull is built are copies of like elements' compounds, so a missing competing phase is likelier than usual.", "r²SCAN+U+rVV10 can choose the wrong magnetic order, or give one to a crystal that really has none."], "caution": "Some of these results are doubtful; see the notes after them.", "values": {"sites": {"Fr": {"Vzz_1e21_V_per_m2": 10.8, "asymmetry": 0.14}, "Fe": {"Vzz_1e21_V_per_m2": 4.48, "asymmetry": 0.37}, "Br1": {"Vzz_1e21_V_per_m2": 21.1, "asymmetry": 0.15, "Vzz_axis": "towards a neighbouring Fe", "isotope": "79Br", "quadrupole_coupling_size_MHz": 157, "highest_NQR_line_MHz": 78.9}, "Br2": {"Vzz_1e21_V_per_m2": 21.8, "asymmetry": 0.21, "Vzz_axis": "towards a neighbouring Fe", "isotope": "79Br", "quadrupole_coupling_size_MHz": 162, "highest_NQR_line_MHz": 81.8}, "Br3": {"Vzz_1e21_V_per_m2": 36.3, "asymmetry": 0.36, "Vzz_axis": "at 25° to its shortest bond (to Fe)", "isotope": "79Br", "quadrupole_coupling_size_MHz": 271, "highest_NQR_line_MHz": 138}}}, "structure": {"cell": {"a": 13.726, "b": 6.685, "c": 9.289, "beta": 112.19}, "sites": [["Fr", "2a", 0, 0, 0], ["Fe", "4i", 0.1989, 0, 0.6694], ["Br", "4i", 0.182, 0, 0.4117], ["Br", "4i", 0.3751, 0, 0.8411], ["Br", "8j", 0.1061, 0.2634, 0.7281]], "relaxed_in": "r²SCAN+U+rVV10 (U = 2.5 eV on Fe)", "starting_structure": "a guess, made by putting other elements into another crystal's structure, with its cell estimated from like compounds, by learned potentials and a fit to DFT's volumes"}, "ground_state": {"method": "r²SCAN+U+rVV10", "program": "dft", "energy_above_hull_meV_per_atom": 98, "magnetic_order": "antiferromagnetic"}, "notes_on_the_results": {"notes": ["By Löwdin's projections, Br1's p orbital along the axis of Vzz holds 1.72 electrons, and the two across it 1.89 each on average; Br2's p orbital along the axis of Vzz holds 1.71 electrons, and the two across it 1.91 each on average; Br3's p orbital along the axis of Vzz holds 1.58 electrons, and the two across it 1.89 each on average. These counts move charge from anions to cations, so they compare only between sites with like neighbours, and to about 0.03 electron. In our tests such counts followed large changes of a gradient, but not always those of about 10%.", "At Fr and Fe, a coarser mesh of k-points may change the gradient by up to a quarter, or by 0.04 × 10²¹ V/m² where it is small.", "The remaining notes are on the crystal's structure and ground state.", "The crystal's relaxation moved far from the starting structure.", "The electrons with a U may settle in several states, and this is the lowest that a search found in this cell.", "The ground state's Fermi level lies about 0.6 eV below a gap of about 1.2 eV, with 2 holes between them for every 22 atoms.", "The crystal comes out as a metal with its U, which suits insulators: a U favours moments, and an order of charges or orbitals that would open a gap can be missed.", "Spin–orbit coupling takes the ground state's density of states at the Fermi level from 0.12 to 0.15 per eV per atom."]}, "run_times": {"this_property": ["r²SCAN+U+rVV10 single point with electric field gradients, 2 runs (22 atoms, spin-polarised): 76 s (120 k-points) and 2.4 min (240 k-points) on 16 vCPUs (Intel Xeon).", "r²SCAN+U+rVV10 single point (22 atoms, 120 k-points, spin-polarised): 2.1 min on 16 vCPUs (Intel Xeon).", "Together these used 91 vCPU-minutes."]}}